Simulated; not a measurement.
{"fragment": "CH3NH2", "formula": "CH5N", "face": "RuAl(110)", "about": "Part of a network of reactions for the thermal atomic layer deposition of RuAl on itself. The slab was cut from the crystal at rev-vdW-DF2's lattice (a = 2.993 Å), and is 6.3 Å thick, with its lowest 50% of atoms held and Al and Ru outermost. In rev-vdW-DF2 its surface energy is 42% above that of the lowest face that was tried, (100), at chemical potentials midway between those of the film's equilibria with its two neighbouring solids. In rev-vdW-DF2's tests of this slab with Cl, CO and an adatom, a finer k-mesh than the energies' moved an energy of adsorption by up to 0.007 eV (0.4%), a wider cell (where the site was the same) by 0.01 eV (0.6%), and more held layers by 0.05 eV (2.7%), where the percentages are of those energies' mean size. The clean slab has no moment in rev-vdW-DF2, but r²SCAN+rVV10 has a magnetic state that is 1 meV an atom lower, which isn't used.", "method": "Plane-wave PAW DFT. rev-vdW-DF2 made the structures and vibrations, from starts that learned potentials proposed, and r²SCAN+rVV10, optB88-vdW and RPBE are single points on those structures. optB88-vdW is close kin to rev-vdW-DF2, so their agreement shows little, and RPBE has no dispersion, so it binds large fragments too weakly. A star marks what is adsorbed. Each fragment is alone in its cell on a clean face, where a film that grows is crowded and rough. Energies are electronic, with no zero-point energy unless they say so. The slab is Al32Ru32, with its lowest 32 atoms held, in a cell of 1.01 nm² by 22.5 Å, with a dipole correction. Its k-mesh is 2×2 shifted for structures and 3×3 for energies, which are extrapolated from a Gaussian smearing of 0.2 eV. Each energy had a search for lower electronic states. rev-vdW-DF2's also tested for a magnet, and the other methods have spin only where it found one. Free molecules and solids were relaxed in rev-vdW-DF2 too, in cells and meshes of their own, and each method has one cutoff for them and the slab. Atoms count as bonded within 1.22 times the sum of their covalent radii plus 0.1 Å, and hollows of different stacking aren't told apart. Wavenumbers are with the slab held still, so by the reduced mass the stretch of a bond to one of its atoms is too low, by up to about half where that atom is much the lighter.", "search": "The learned potential PET-MAD relaxed 40 starts, which were made by docking it at random sites. It then tried 16 changes to the lowest. Another learned potential relaxed 96 more starts. DFT relaxed 5 of the proposed structures.", "known_errors": ["Against 9 binding energies of H, O and small molecules on Ru, Rh and Ir, derived from measurements, the mean absolute error was 0.33 eV (29% of the mean size) in rev-vdW-DF2, 0.49 (43%) in r²SCAN+rVV10, 0.33 (29%) in optB88-vdW and 0.29 (25%) in RPBE. In rev-vdW-DF2, all of them were too strong. RPBE's error is mostly that of NH₃ and two alkanes, which it binds too weakly or not at all. In rev-vdW-DF2, 7 differences between them of over 0.2 eV (0.61 on average) were 25% off, and 100% had the right sign. So rev-vdW-DF2 missed our pass mark (0.2 eV and 25%, with differences under 50% off and 85% right in sign). Trends between faces are barely tested. No measured case had a halogen, a precursor or a large ligand, or was on Mo or a compound.", "A random 75 early fragments were searched again, about three times as hard and from another seed. In rev-vdW-DF2 that found a state over 0.1 eV lower (3% of a mean formation energy) in 6 of them, by at most 0.8 eV. The larger ones among them had had about 50 to 65 starts on PET-MAD, where later ones have 112."], "adsorption_energy_eV": {"reaction": "CH3NH2(g) → CH3NH2*", "rev-vdW-DF2": -1.24, "r²SCAN+rVV10": -1.36, "optB88-vdW": -1.24, "RPBE": -0.63, "range": "0.73 eV, 65% of their mean size (0.12 eV without RPBE)", "signs": "agree"}, "formation_energy_eV": {"reaction": "CH4(g) + NH3(g) → CH3NH2* + H2(g)", "rev-vdW-DF2": -0.2, "r²SCAN+rVV10": -0.21, "optB88-vdW": -0.21, "RPBE": 0.53, "range": "0.74 eV, 257% of their mean size (0.01 eV without RPBE)", "signs": "differ, but only by RPBE's"}, "desorption": {"about": "Whole, by detailed balance with an ideal gas, assuming that every collision sticks with no barrier, on 15 sites a nm². It may react sooner. The adsorbate's atoms vibrate harmonically on a rigid slab, with imaginary modes and those under 50 cm⁻¹ raised to that, which understates the entropy of what is loosely bound.", "°C": [200, 300, 400], "rev-vdW-DF2_zero_point_change_on_adsorbing_eV": 0.08, "free_energy_of_adsorption_at_10_Pa_eV": {"rev-vdW-DF2": [0.02, 0.26, 0.5], "r²SCAN+rVV10": [-0.1, 0.15, 0.39], "optB88-vdW": [0.02, 0.26, 0.5], "RPBE": [0.63, 0.87, 1.12]}, "log10_rate_constant_per_s": {"rev-vdW-DF2": [4.3, 6.4, 7.8], "r²SCAN+rVV10": [3.1, 5.4, 7.0], "optB88-vdW": [4.4, 6.4, 7.9], "RPBE": [10.9, 11.8, 12.4], "range": [7.8, 6.4, 5.4], "range_without_RPBE": [1.3, 1.0, 0.9]}}, "in_rev-vdW-DF2": {"bonded": "N to 1 Ru", "bonds_to_the_slab_Å": {"N5–Ru(s)": [2.24]}, "own_bonds_Å": {"C1–H2": 1.1, "C1–H3": 1.1, "C1–H4": 1.1, "C1–N5": 1.48, "N5–H6": 1.02, "N5–H7": 1.02}, "bader_charge_e": 0.11, "bader_charges_e": {"C1": 0.3, "H2": 0.03, "H3": 0.0, "H4": 0.02, "N5": -0.98, "H6": 0.37, "H7": 0.36}, "work_function_eV": {"clean": 4.91, "with_it": 4.01}, "d_band_centre_of_the_bonded_atoms_when_clean_eV": -0.83, "largest_move_of_a_slab_atom_Å": 0.15, "wavenumbers_cm-1": "53 79 104 199 247 337 532 964 968 1003 1171 1290 1398 1438 1446 1586 2925 3000 3023 3358 3418", "poses_and_their_eV_above_it_on_the_structures_mesh": [["N to 1 Ru", 0.0], ["N to 1 Al", 0.45]], "structure_Å": "C1 0.00 0.00 3.17; H2 0.32 1.01 2.88; H3 -0.22 -0.03 4.25; H4 0.82 -0.69 2.95; N5 -1.18 -0.38 2.36; H6 -1.48 -1.33 2.60; H7 -1.96 0.24 2.59; Ru(s) -1.09 -0.37 0.12"}, "run_times": ["a search for a fragment's poses with the learned potential PET-MAD (71 atoms): 100 s on 16 vCPUs (Intel Xeon).", "relaxations with a learned potential, and not DFT (71 atoms): 15 s on one shared H100.", "rev-vdW-DF2 relaxation of a slab, 6 runs (64 to 71 atoms): 22 to 345 s each on 16 vCPUs (AMD EPYC, Intel Xeon).", "rev-vdW-DF2 single point on a slab, with a search for lower electronic states, 3 runs (64 to 71 atoms): 40 to 566 s each on 16 vCPUs (Intel Xeon).", "r²SCAN+rVV10 single point on a slab, with a search for lower electronic states, 2 runs (64 to 71 atoms): 60 to 99 s each on 16 vCPUs (AMD EPYC).", "optB88-vdW single point on a slab, with a search for lower electronic states, 2 runs (64 to 71 atoms): 34 to 61 s each on 16 vCPUs (AMD EPYC, Intel Xeon).", "RPBE single point on a slab, with a search for lower electronic states, 2 runs (64 to 71 atoms): 22 to 23 s each on 16 vCPUs (AMD EPYC, Intel Xeon).", "rev-vdW-DF2 force constants of an adsorbate by finite differences in the DFT code, 2 runs (71 atoms): 140 to 214 s each on 16 vCPUs (AMD EPYC)."]}